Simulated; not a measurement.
{"formula": "BaSe2", "space_group": "I4/mmm", "property": "spin–orbit splittings at the band edges", "method": {"name": "r²SCAN with spin–orbit coupling", "program": "dft", "known_error": "In our tests on 11 semiconductors with no atom heavier than tellurium, r²SCAN's split-off energies were typically 5% under the measured ones (in Carrier and Wei, arXiv:cond-mat/0403409), while its gaps are usually too narrow, and its spin splittings have had only one test against measurement (Sakano et al., arXiv:1205.3005)."}, "notes": ["The bands, and so the gap, were made self-consistent with spin–orbit coupling, with no atom moved.", "The crystal has an inversion, which with time reversal keeps every level twofold, so no band's spins are split.", "Coordinates of k are in the reciprocal axes of the conventional cell.", "The remaining notes are on the crystal's structure and ground state.", "The gap in r²SCAN+rVV10 is typically 20 to 30% too narrow, by our tests."], "caution": "The crystal's structure or ground state is in some doubt; see the notes after the results.", "values": {"r²SCAN_gap_without_the_coupling_eV": 1.36, "r²SCAN_gap_with_the_coupling_eV": 1.26, "valence_top_at": "zone-boundary point k = (0, 0, 1)", "conduction_bottom_at": "near k = (0, 0, 0.79)", "valence_spin_splitting_meV": 0, "valence_spin_splitting_coefficient_α_eV_Å": 0, "conduction_spin_splitting_meV": 0, "conduction_spin_splitting_coefficient_α_eV_Å": 0}, "structure": {"cell": {"a": 4.423, "c": 9.931}, "sites": [["Ba", "2a", 0, 0, 0], ["Se", "4e", 0, 0, 0.3793]], "relaxed_in": "r²SCAN+rVV10", "starting_structure": "a calculated one from the Alexandria database"}, "ground_state": {"method": "r²SCAN+rVV10", "program": "dft", "energy_above_hull_meV_per_atom": 78, "magnetic_order": "none"}, "notes_on_the_results": {"notes": ["Without the coupling, neither edge is a threefold level that lies clear of the other bands, so no split-off energy is given.", "The remaining notes are on the crystal's structure and ground state.", "The crystal's strongest bonds, judged by their lengths, formed layers before its relaxation, and now form a three-dimensional network.", "Another structure of this formula, a measured one (COD 7221479) in space group C2/c, lies 67 meV per atom below the crystal."]}, "run_times": {"this_property": ["r²SCAN single point, 2 runs (3 atoms): 6 s (5×5×5 k-mesh) and 12 s (400 k-points) on 4 vCPUs (Intel Xeon).", "r²SCAN single point with band energies, 4 runs (3 atoms, 5×5×5 k-mesh): from 6 s (bands at 6 k-points) to 17 s (bands at 70 k-points) on 4 vCPUs (Intel Xeon), summing to 45 s.", "r²SCAN+SOC single point with band energies (3 atoms, 5×5×5 k-mesh, with a search for the band edges over many further k-points): 13 s on 4 vCPUs (Intel Xeon).", "Together these used 5.1 vCPU-minutes."]}}